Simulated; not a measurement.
{"formula": "RbNiF3", "space_group": "Pm-3m", "property": "band gap", "method": {"name": "HSE06, without phonons or spin–orbit coupling", "program": "dft", "known_error": "In our tests on 44 magnetic insulators of 3d metals, HSE06 missed the measured gap, mostly an edge of absorption, by 0.7 eV on average, and was usually too wide."}, "notes": ["Whether the gap is direct is judged in the zone of the magnetic cell, which is twice as large as the crystal's primitive cell and folds its bands.", "Excitations within a partly filled d shell can absorb light far below this gap.", "The remaining notes are on the crystal's structure and ground state.", "r²SCAN+U can choose the wrong magnetic order, or give one to a crystal that really has none."], "values": {"band_gap_eV": 6.15, "gap_type": "direct", "least_direct_gap_eV": 6.15, "sizes_of_the_largest_moments_within_atomic_spheres_μB": {"Ni": 1.76}}, "structure": {"cell": {"a": 4.078}, "sites": [["Rb", "1a", 0, 0, 0], ["Ni", "1b", 0.5, 0.5, 0.5], ["F", "3c", 0, 0.5, 0.5]], "relaxed_in": "r²SCAN+U (U = 2.4 eV on Ni)", "starting_structure": "a calculated one from the Materials Cloud three-dimensional crystals database, as copied in the data set Massive Atomic Diversity"}, "ground_state": {"method": "r²SCAN+U", "program": "dft", "energy_above_hull_meV_per_atom": 0, "band_gap_eV": 5.01, "magnetic_order": "antiferromagnetic"}, "run_times": {"this_property": ["HSE06 single point with band energies (10 atoms, 4×4×4 k-mesh, bands at 1 k-point, spin-polarised): 19 s on 16 vCPUs (AMD EPYC)."]}}